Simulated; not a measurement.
{"formula": "Nd4Ge3S12", "space_group": "R3c", "property": "refractive index and optical absorption", "method": {"name": "r²SCAN by independent particles, moved to HSE06's gap, without excitons, local fields, phonons or spin–orbit coupling", "program": "our DFT code", "known_error": "We have no test with 4f electrons held in the core, and in our tests on 54 other crystals with direct gaps over 1.2 eV, it missed the refractive index measured below the gap by 3% on average."}, "notes": ["The 4f electrons of Nd are held in the core, so every transition from or to them is missing, and the real crystal can absorb light below these onsets.", "The onsets share the error of HSE06's gap. In our tests on six semiconductors with 4f electrons in the core, HSE06's gap was narrower than the measured one, mostly an edge of absorption, by 0.35 eV on average and by up to 0.6.", "Coordinates of k are in the reciprocal axes of the conventional cell.", "The remaining notes are on the crystal's structure and ground state.", "Nd is calculated as trivalent, with its 4f electrons held in the core, so their moment and levels are left out. Its PAW file is pslibrary's, regenerated with an added f projector that was set by agreement with VASP.", "The gap in r²SCAN is usually too narrow, but the 4f levels that are left out, above all Pr's and Tb's, can really lie inside a wide gap, and make the real one narrower still."], "values": {"refractive_index_at_long_wavelengths": 2.54, "electronic_permittivity": 6.45, "refractive_index_at_589_nm": 2.69, "refractive_index_at_589_nm_by_polarisation": {"across c": 2.69, "along c": 2.7}, "birefringence_at_long_wavelengths": 0.011, "birefringence_at_589_nm": 0.01, "abbe_number": 13, "onset_of_direct_absorption_at_1_per_μm_eV": 3.12, "onset_above_band_gap_eV": 0.18, "onset_of_direct_absorption_at_10_per_μm_eV": 3.61, "direct_absorption_at_589_nm_per_μm": 0, "efficiency_of_an_ideal_solar_cell_0.5_μm_thick_by_direct_absorption_percent": 3.3}, "structure": {"cell": {"a": 19.434, "c": 7.998}, "sites": [["Nd", "6a", 0, 0, 0], ["Nd", "18b", 0.0051, 0.2334, 0.2116], ["Ge", "18b", 0.1466, 0.4675, 0.3268], ["S", "18b", 0.0635, 0.3933, 0.526], ["S", "18b", 0.0872, 0.2016, 0.5034], ["S", "18b", 0.1237, 0.0609, 0.25], ["S", "18b", 0.1527, 0.3792, 0.1643]], "relaxed_in": "r²SCAN", "starting_structure": "a calculated one from the Materials Project"}, "ground_state": {"method": "r²SCAN", "program": "our DFT code", "energy_above_hull_meV_per_atom": 0, "magnetic_order_without_4f_moments": "none"}, "notes_on_the_results": {"notes": ["Every transition is moved up by 0.57 eV, which makes the least direct gap 3.00 eV, as in HSE06. The band gap in HSE06 is 2.95 eV, and without phonons nothing is absorbed between the two.", "The transition across r²SCAN's least direct gap, at a point near k = (0.33, 0.08, 0), is weak: its Kane energy 2|p|²/m is 0.02 eV, as a mean over polarisations (0.02 across c and 0.00 along c). The first transition at that point whose mean Kane energy is 1 eV or more lies 1.46 eV higher.", "Some polarisation reaches 1 per μm at 3.11 eV, and at 3.21 eV all of them do, a spread of 0.11 eV. By axis, it is first reached at 3.11 eV across c and 3.21 eV along c.", "Up to 10 eV, the mean ε₂, smoothed by 0.1 eV, has a peak of 10 at 6.4 eV.", "Sunlight (AM1.5G) offers 2.2 mA/cm² above the band gap of 2.95 eV, of which a film 500 nm thick on a mirror, with no reflection at its front, absorbs 1.4 by direct transitions. With only the radiative loss of a perfect absorber with that gap, a film's efficiency would be 3.3%."]}, "run_times": {"this_property": ["Our DFT code, HSE06 single point with band energies (38 atoms, 3×3×3 k-mesh, bands at 5 k-points): 11 min on 32 vCPUs (AMD EPYC).", "Our DFT code, r²SCAN single point with independent-particle optics (38 atoms, 28 k-points, 359 bands, k·p interpolation between the k-points): 4.4 min on 4 vCPUs (AMD EPYC).", "Our DFT code, r²SCAN single point with independent-particle optics (38 atoms, 28 k-points, 1 k-point for the optics, 104 empty bands): 53 s on 16 vCPUs (AMD EPYC).", "Together these used 6.6 vCPU-hours."]}}